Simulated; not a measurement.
{"material": "amorphous Al₀.₆Ga₀.₄O₁.₅ on 4H-SiC", "family": "amorphous insulators on GaN and silicon carbide", "design": {"channel": "4H-SiC", "host": "Al", "guest": "Ga", "share": 0.4, "nitrogen": 0}, "what": "one cell of amorphous Al₀.₆Ga₀.₄O₁.₅", "formula": "Al30Ga20O75", "method": "Quenched from the melt with the learned potential PET-MAD, which also gave the vibrations, and relaxed with its cell in r²SCAN (our DFT code). The gap with vibrations is from one snapshot, so its difference from the gap at rest is noisy. A gap is at Γ. It passes over one filled level for every 20 anions, and up to as many empty ones that are spread over fewer than ten atoms. The optical permittivity is from r²SCAN in VASP.", "check_against_measurements": {"summary": "Barriers for holes were compared with 18 photoemission values from three groups, mostly of simple oxides on GaN. A change of insulator within one group's values was 0.63 eV off, against 1.03 eV for predicting no change, but among the metal oxides alone it was hardly better than predicting no change. Barriers for electrons failed the same check (1.6 eV off, no better than no change), and oxynitrides, the interface's own dipole and the other properties are unchecked.", "properties": {"barrier for holes": {"bar": "missed, with an error in a change of 0.63 eV, where 0.5 was allowed and predicting no change gives 1.03", "least_change_taken_as_resolved": "0.65 eV"}}, "failed": {"barrier for electrons": "an error in a change of 1.63 eV, against a bar of 0.50 and 1.60 for predicting no change"}}, "known_limit": "Against 12 measured cases on GaN and SiC, ten of this method's conduction edges were within about 0.8 eV, as often high as low. MgO's was about 3 eV too low, and that of an oxide of Al and Ti 1.5 eV too high. So a change in the barrier for electrons between insulators was no better than predicting none.", "caveats": ["By our own rule, a cell is partly crystallised if its cations' strongest Bragg peak is over half a perfect crystal's. Glassy ones have 0.15 to 0.4 of it, and some lie between.", "The hybrid's gaps of these glasses can miss those of real films by about 2 eV either way. Silica's is 9.9 eV against a measured 8.9 (Afanas'ev and Stesmans, 2000), and MgO's barriers on GaN are 2.3 eV for holes and 0.1 for electrons, against a measured 1.2 and 2.8 (Supardan and colleagues, 2019)."], "quench_ps": 15.0, "partly_crystallised": false, "density_g_cm3": 3.815, "optical_permittivity_zz": 2.93, "gap_ev": {"r2scan": 3.492, "hse06": 4.623, "dielectric_dependent_pbe0": 6.296, "dielectric_dependent_pbe0_with_vibrations": 6.025}, "cations": {"Al": {"anions_around": 4.5, "median_bond_angstrom": 1.802}, "Ga": {"anions_around": 4.65, "median_bond_angstrom": 1.893}}, "largest_force_left_ev_angstrom": 0.025, "structure_from_learned_potential": {"lattice_angstrom": [[11.396, 0.0, 0.0], [0.0, 11.396, 0.0], [0.0, 0.0, 11.396]], "sites_fractional": [["Al", 0.2161, 0.4497, 0.531], ["O", 0.4549, 0.1726, 0.5569], ["O", 0.1062, 0.0784, 0.916], ["O", 0.1373, 0.0532, 0.3348], ["Ga", 0.5232, 0.1214, 0.6845], ["Al", 0.7421, 0.7997, 0.1922], ["O", 0.8897, 0.1517, 0.8571], ["Ga", 0.4866, 0.254, 0.9262], ["Ga", 0.4455, 0.906, 0.325], ["Al", 0.988, 0.92, 0.588], ["Ga", 0.5375, 0.7533, 0.0646], ["O", 0.648, 0.6221, 0.5338], ["O", 0.7081, 0.959, 0.8175], ["O", 0.858, 0.4774, 0.513], ["O", 0.1173, 0.2003, 0.7195], ["Al", 0.6111, 0.5418, 0.2346], ["Al", 0.2949, 0.7433, 0.1154], ["O", 0.053, 0.6141, 0.9163], ["Al", 0.219, 0.1324, 0.8219], ["Ga", 0.7892, 0.0853, 0.7466], ["O", 0.4134, 0.7751, 0.835], ["Ga", 0.6451, 0.3387, 0.7145], ["O", 0.1043, 0.2368, 0.1526], ["O", 0.0868, 0.3662, 0.5037], ["O", 0.674, 0.3191, 0.8959], ["O", 0.495, 0.9566, 0.677], ["O", 0.8433, 0.2634, 0.1177], ["Ga", 0.9142, 0.7744, 0.3611], ["O", 0.4809, 0.5665, 0.726], ["O", 0.1963, 0.662, 0.2035], ["Ga", 0.0053, 0.2809, 0.823], ["O", 0.9083, 0.3647, 0.2954], ["O", 0.5049, 0.1067, 0.8468], ["Al", 0.1487, 0.5132, 0.1716], ["O", 0.9904, 0.637, 0.3777], ["O", 0.8046, 0.5569, 0.9584], ["O", 0.2481, 0.8154, 0.9914], ["O", 0.0235, 0.7757, 0.6289], ["O", 0.6958, 0.466, 0.3388], ["Al", 0.1898, 0.9499, 0.4408], ["Ga", 0.4606, 0.9396, 0.8396], ["O", 0.519, 0.8361, 0.4574], ["O", 0.2641, 0.4429, 0.0968], ["Ga", 0.7214, 0.9567, 0.9849], ["Al", 0.9544, 0.5039, 0.9654], ["Al", 0.4099, 0.4941, 0.1043], ["Ga", 0.4466, 0.0331, 0.0917], ["Al", 0.5296, 0.1944, 0.2409], ["Al", 0.1489, 0.6501, 0.3616], ["Ga", 0.948, 0.9325, 0.1308], ["O", 0.7522, 0.7714, 0.3509], ["O", 0.5182, 0.9175, 0.9994], ["O", 0.4938, 0.1893, 0.0846], ["O", 0.9282, 0.3202, 0.6825], ["O", 0.9071, 0.0629, 0.2308], ["O", 0.6826, 0.4424, 0.1337], ["Al", 0.1437, 0.5324, 0.7973], ["O", 0.0839, 0.8648, 0.8436], ["O", 0.6847, 0.2096, 0.2589], ["Al", 0.7669, 0.1079, 0.1718], ["Al", 0.1922, 0.9581, 0.9859], ["O", 0.464, 0.5218, 0.2387], ["O", 0.3432, 0.9605, 0.4385], ["O", 0.7071, 0.7917, 0.0157], ["O", 0.7174, 0.9529, 0.1658], ["Al", 0.8012, 0.2431, 0.9625], ["Al", 0.7691, 0.839, 0.733], ["O", 0.4025, 0.6471, 0.0425], ["Al", 0.7422, 0.6861, 0.9025], ["Al", 0.1718, 0.7331, 0.5852], ["O", 0.945, 0.9142, 0.4345], ["O", 0.483, 0.4102, 0.9962], ["O", 0.6269, 0.6908, 0.1891], ["O", 0.9037, 0.3589, 0.9254], ["Ga", 0.6688, 0.7801, 0.4859], ["O", 0.2188, 0.4457, 0.6861], ["Ga", 0.655, 0.4641, 0.9769], ["O", 0.3111, 0.5183, 0.8673], ["Al", 0.4356, 0.6227, 0.8719], ["Al", 0.6235, 0.6022, 0.6855], ["O", 0.722, 0.1168, 0.0195], ["Ga", 0.1627, 0.0952, 0.1802], ["Ga", 0.3816, 0.4373, 0.701], ["O", 0.2924, 0.8249, 0.631], ["O", 0.8661, 0.7563, 0.824], ["Al", 0.8865, 0.4683, 0.6651], ["O", 0.9016, 0.7933, 0.1941], ["Al", 0.0154, 0.7171, 0.7889], ["Al", 0.7041, 0.481, 0.4884], ["O", 0.9941, 0.5555, 0.7219], ["Al", 0.4745, 0.3052, 0.4842], ["O", 0.288, 0.0479, 0.0825], ["Al", 0.9821, 0.3216, 0.1627], ["O", 0.4958, 0.0385, 0.2493], ["O", 0.0159, 0.466, 0.1072], ["O", 0.2934, 0.9877, 0.8398], ["O", 0.2013, 0.601, 0.5038], ["Al", 0.4116, 0.8937, 0.5641], ["O", 0.8925, 0.9511, 0.9819], ["O", 0.4078, 0.82, 0.1938], ["Al", 0.986, 0.99, 0.862], ["O", 0.7305, 0.4836, 0.7113], ["O", 0.6655, 0.7246, 0.7638], ["O", 0.1665, 0.7962, 0.422], ["O", 0.7627, 0.8587, 0.5843], ["Ga", 0.2571, 0.3819, 0.9464], ["O", 0.3096, 0.2399, 0.8957], ["O", 0.6086, 0.3737, 0.5487], ["O", 0.1794, 0.679, 0.744], ["Al", 0.0319, 0.2457, 0.5875], ["O", 0.3667, 0.4063, 0.5338], ["O", 0.1349, 0.4868, 0.3219], ["Al", 0.7583, 0.3511, 0.2394], ["O", 0.4648, 0.2852, 0.336], ["O", 0.5882, 0.6131, 0.9363], ["O", 0.945, 0.1597, 0.4981], ["O", 0.1187, 0.9954, 0.5664], ["Ga", 0.9767, 0.0669, 0.378], ["O", 0.9125, 0.9791, 0.7153], ["Ga", 0.9845, 0.4621, 0.4021], ["Ga", 0.2512, 0.8142, 0.8074], ["O", 0.6823, 0.1802, 0.6811], ["O", 0.1105, 0.3956, 0.8835], ["O", 0.1021, 0.9535, 0.1177], ["O", 0.4875, 0.3262, 0.7615]]}, "structure_after_r2scan": {"lattice_angstrom": [[11.512, 0.047, -0.033], [0.047, 11.069, -0.045], [-0.033, -0.045, 11.627]], "sites_fractional": [["Al", 0.2185, 0.4428, 0.5348], ["O", 0.4593, 0.1647, 0.5624], ["O", 0.1069, 0.0792, 0.9202], ["O", 0.1312, 0.0556, 0.3341], ["Ga", 0.5236, 0.1243, 0.6949], ["Al", 0.7375, 0.8063, 0.198], ["O", 0.8954, 0.1483, 0.8575], ["Ga", 0.4818, 0.2418, 0.9412], ["Ga", 0.4356, 0.9096, 0.3381], ["Al", 0.986, 0.9252, 0.583], ["Ga", 0.5507, 0.7442, 0.0438], ["O", 0.6472, 0.6221, 0.5347], ["O", 0.7154, 0.9615, 0.816], ["O", 0.8571, 0.4713, 0.5116], ["O", 0.1209, 0.1933, 0.7216], ["Al", 0.6086, 0.5492, 0.2367], ["Al", 0.295, 0.7471, 0.118], ["O", 0.0508, 0.615, 0.9051], ["Al", 0.2185, 0.1317, 0.8272], ["Ga", 0.7944, 0.0891, 0.7445], ["O", 0.4069, 0.7715, 0.8334], ["Ga", 0.6457, 0.3407, 0.7198], ["O", 0.1029, 0.243, 0.1552], ["O", 0.0904, 0.3581, 0.5056], ["O", 0.6823, 0.324, 0.8938], ["O", 0.4916, 0.9545, 0.6865], ["O", 0.8433, 0.273, 0.1125], ["Ga", 0.9071, 0.7728, 0.3625], ["O", 0.4848, 0.5597, 0.7273], ["O", 0.1986, 0.6627, 0.2069], ["Ga", 0.0093, 0.279, 0.8193], ["O", 0.9071, 0.3698, 0.2915], ["O", 0.5103, 0.102, 0.8544], ["Al", 0.1507, 0.5111, 0.1733], ["O", 0.99, 0.6363, 0.3812], ["O", 0.8056, 0.5581, 0.9581], ["O", 0.2437, 0.8132, 0.9926], ["O", 0.0258, 0.7783, 0.6226], ["O", 0.6943, 0.4713, 0.3387], ["Al", 0.1859, 0.9581, 0.4431], ["Ga", 0.4569, 0.9371, 0.8458], ["O", 0.5104, 0.837, 0.4655], ["O", 0.2663, 0.4442, 0.096], ["Ga", 0.7318, 0.9574, 0.9792], ["Al", 0.9561, 0.5087, 0.9643], ["Al", 0.4115, 0.4944, 0.1056], ["Ga", 0.4397, 0.0114, 0.1123], ["Al", 0.5339, 0.191, 0.2435], ["Al", 0.1479, 0.6495, 0.3629], ["Ga", 0.9497, 0.9285, 0.1289], ["O", 0.7447, 0.773, 0.3523], ["O", 0.5087, 0.9067, 0.0032], ["O", 0.4946, 0.1743, 0.0924], ["O", 0.932, 0.3092, 0.6798], ["O", 0.9065, 0.0651, 0.2247], ["O", 0.683, 0.4534, 0.1349], ["Al", 0.1437, 0.5281, 0.7924], ["O", 0.0824, 0.8636, 0.8341], ["O", 0.6874, 0.2139, 0.2524], ["Al", 0.7688, 0.1131, 0.164], ["Al", 0.1944, 0.9621, 0.9939], ["O", 0.4645, 0.5229, 0.2381], ["O", 0.337, 0.9718, 0.4486], ["O", 0.7114, 0.7912, 0.0042], ["O", 0.7171, 0.9574, 0.1581], ["Al", 0.8083, 0.247, 0.9589], ["Al", 0.7673, 0.8401, 0.727], ["O", 0.4054, 0.6501, 0.0471], ["Al", 0.7495, 0.6865, 0.8926], ["Al", 0.1731, 0.7335, 0.5838], ["O", 0.9401, 0.9164, 0.4333], ["O", 0.4854, 0.4044, 0.001], ["O", 0.6214, 0.7008, 0.1839], ["O", 0.9116, 0.3605, 0.9213], ["Ga", 0.6621, 0.7838, 0.4861], ["O", 0.2239, 0.4393, 0.6864], ["Ga", 0.6569, 0.4642, 0.9801], ["O", 0.3121, 0.5179, 0.8673], ["Al", 0.4337, 0.6184, 0.8685], ["Al", 0.6234, 0.6006, 0.6825], ["O", 0.7296, 0.1205, 0.0139], ["Ga", 0.1608, 0.0975, 0.1843], ["Ga", 0.3846, 0.4283, 0.6993], ["O", 0.2859, 0.8335, 0.633], ["O", 0.867, 0.7531, 0.8102], ["Al", 0.8883, 0.4611, 0.6601], ["O", 0.8946, 0.793, 0.1987], ["Al", 0.0161, 0.7162, 0.7777], ["Al", 0.704, 0.4773, 0.4867], ["O", 0.9979, 0.5497, 0.7124], ["Al", 0.4789, 0.2986, 0.4876], ["O", 0.2863, 0.0547, 0.0883], ["Al", 0.9801, 0.328, 0.1612], ["O", 0.5028, 0.0335, 0.2615], ["O", 0.0181, 0.4733, 0.1039], ["O", 0.2929, 0.9874, 0.8458], ["O", 0.2006, 0.5971, 0.5026], ["Al", 0.4063, 0.903, 0.5714], ["O", 0.8994, 0.945, 0.9805], ["O", 0.3815, 0.846, 0.2023], ["Al", 0.9873, 0.9907, 0.8609], ["O", 0.7352, 0.4839, 0.7092], ["O", 0.6646, 0.7249, 0.7625], ["O", 0.166, 0.7996, 0.4263], ["O", 0.757, 0.863, 0.5823], ["Ga", 0.2581, 0.3836, 0.9477], ["O", 0.3126, 0.237, 0.8998], ["O", 0.6089, 0.373, 0.5513], ["O", 0.1794, 0.6763, 0.7382], ["Al", 0.0363, 0.2289, 0.5849], ["O", 0.3684, 0.4004, 0.5353], ["O", 0.1317, 0.483, 0.3192], ["Al", 0.7589, 0.3583, 0.2368], ["O", 0.4726, 0.2817, 0.3422], ["O", 0.585, 0.6121, 0.933], ["O", 0.9352, 0.1676, 0.4889], ["O", 0.1079, 0.0156, 0.5593], ["Ga", 0.9701, 0.071, 0.3721], ["O", 0.9151, 0.9814, 0.7107], ["Ga", 0.9866, 0.4564, 0.4047], ["Ga", 0.2462, 0.8147, 0.8078], ["O", 0.6825, 0.1802, 0.6841], ["O", 0.1162, 0.3922, 0.8799], ["O", 0.102, 0.9525, 0.1197], ["O", 0.4901, 0.3169, 0.7622]]}, "run_times": ["r²SCAN and HSE06 on the channel's crystal in our DFT code (8 atoms): 8 s on 16 vCPUs (Intel Xeon).", "melt, quench and vibrations of the glass with PET-MAD, 6 runs (125 atoms): 2,132 to 4,314 s each on 4 vCPUs (AMD EPYC).", "r²SCAN relaxation of the glass in our DFT code, 6 runs (125 atoms): 94 to 353 s each on 16 vCPUs (AMD EPYC, Intel Xeon).", "levels of the glass in our DFT code, once with HSE06 and twice with dielectric-dependent PBE0, 6 runs (125 atoms): 272 to 484 s each on 16 vCPUs (AMD EPYC, Intel Xeon).", "melt and quench of the insulator on the channel with PET-MAD, 10 runs (295 atoms): 726 to 2,389 s each on 16 vCPUs (AMD EPYC, Intel Xeon).", "r²SCAN relaxation of the stack in our DFT code, 10 runs (391 atoms): 190 to 354 s each on 16 vCPUs (Intel Xeon)."]}